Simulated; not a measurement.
{"formula": "Sr3Rh4Sn13", "space_group": "Pm-3n", "property": "relaxed structure and formation energy", "method": {"name": "r²SCAN", "program": "dft", "known_error": "On alloys and other crystals with few anions or none in our tests, it missed measured formation enthalpies by 0.05 eV per atom and volumes by 1.5% on average. Its competing phases and elements may have used any of our builds. Put on one zero, their energies agreed within 0.13 meV per atom in nine of ten, but about one magnetic run in fifty ended in another state."}, "notes": ["A learned potential took the relaxation's first steps, and DFT finished it. No distortion of lower symmetry was looked for, except any that an order of spins or orbitals brings, so the crystal may be unstable against one.", "The values with spin–orbit coupling rest on a further run, with no atom moved. All the others leave it out.", "The hull is built from a list of measured and predicted phases of these elements, in the same method. Most of those were relaxed by a learned potential and then loosely by DFT, which in a few left the potential's cell as it was.", "In our tests the cohesive energies of 22 transition metals missed by 0.4 eV per atom on average, and a compound carries its elements' errors in proportion.", "The states at the Fermi level are averaged over about 0.1 eV.", "A label such as Sn1 counts that element's sites, in the structure's order.", "The formation energy is relative to fcc Sr (ferromagnetic in r²SCAN, unlike the real metal; the moments lower that metal by about 8 meV per Sr atom), fcc Rh and grey Sn.", "Our list of phases has no other structure of this formula, so none was compared.", "r²SCAN puts grey tin, the reference for Sn, about 0.1 eV per atom too far below white tin, the metal (against the real difference in Mehl et al., arXiv:2010.07168). So a metal's formation energy can be about 0.1 eV too high for each Sn atom, as our fit to measured intermetallics also finds, with a wide scatter. That changes its energy above the hull only where elemental Sn is a competing phase."], "values": {"formation_energy_eV_per_atom": -0.51, "energy_above_hull_meV_per_atom": 5, "cohesive_energy_eV_per_atom": 3.99, "band_gap_eV": 0.0, "states_at_fermi_level_per_eV_per_atom": 0.48, "unenhanced_sommerfeld_coefficient_mJ_per_K2_per_mol_of_atoms": 1.12, "density_g_per_cm3": 7.67, "volume_Å3_per_atom": 24.0, "magnetic_order": "none", "formation_energy_with_spin_orbit_eV_per_atom": -0.507, "band_gap_with_spin_orbit_eV": 0.0, "states_at_fermi_level_with_spin_orbit_per_eV_per_atom": 0.47, "dimensions_of_bonding": 3, "is_polar": false, "nearest_neighbours_Å": {"Rh–Sn": 2.69, "Sn–Sn": 3.03, "Sr–Sn": 3.45}, "neighbours": {"Sr": "12 Sn (4 at 3.45 and 8 at 3.51 Å) and 4 Rh at 3.49 Å", "Rh": "6 Sn at 2.69 Å and 3 Sr at 3.49 Å", "Sn1": "12 Sn at 3.32 Å [icosahedron]", "Sn2": "2 Rh at 2.69 Å (133° apart), 4 Sn (1 at 3.03, 1 at 3.32 and 2 at 3.39 Å) and 3 Sr (1 at 3.45 and 2 at 3.51 Å)"}, "lowest_mixture_of_other_formulas": [{"formula": "RhSn2", "space_group": "Fm-3m", "share_of_atoms": 0.45, "formation_energy_eV_per_atom": -0.407, "structure_is_by_analogy": true}, {"formula": "SrSn2", "space_group": "P6_3mc", "share_of_atoms": 0.412, "formation_energy_eV_per_atom": -0.604, "structure_is_by_analogy": true}, {"formula": "SrRh4Sn6", "space_group": "I-42m", "share_of_atoms": 0.138, "formation_energy_eV_per_atom": -0.594, "structure_is_from": "OQMD"}], "energy_above_that_mixture_meV_per_atom": 5}, "measured": ["Measured at an unlisted temperature: a = 9.801 Å (Journal of Solid State Chemistry 53, 358, 1986; COD 1524939). The relaxed volume is 2.0% larger. In the measured cell, the relaxed fractional coordinates put every atom within 0.01 Å of its measured place.", "Measured: band gap 0 eV (cP40, a metal, no gap).", "Measured: volume 23.54 Å³/atom (diffraction)."], "structure": {"cell": {"a": 9.865}, "sites": [["Sr", "6c", 0.25, 0, 0.5], ["Rh", "8e", 0.25, 0.25, 0.25], ["Sn", "2a", 0, 0, 0], ["Sn", "24k", 0, 0.1535, 0.2993]], "relaxed_in": "r²SCAN", "before_relaxation": {"source": "a measured one from the Crystallography Open Database", "space_group": "Pm-3n", "cell": {"a": 9.801}, "sites": [["Sr", "6c", 0.25, 0, 0.5], ["Rh", "8e", 0.25, 0.25, 0.25], ["Sn", "2a", 0, 0, 0], ["Sn", "24k", 0, 0.1534, 0.2999]]}}, "notes_on_the_results": {"notes": ["The relaxed crystal is itself among the listed phases, one from the Materials Project, and the Materials Project or the COD lists a sample in its space group.", "No moments survive from a start with parallel spins."]}, "run_times": {"relaxation_and_ground_state": ["The learned potential PET-MAD, first guess at the structure, which DFT may not use (40 atoms): 14 s on 4 vCPUs (AMD EPYC).", "r²SCAN single point, 2 runs (40 atoms, spin-polarised): 16 s (3×3×3 k-mesh) and 18 s (32 k-points, light settings) on 16 vCPUs (AMD EPYC).", "r²SCAN single point (40 atoms, 32 k-points, light settings): 29 s on 4 vCPUs (AMD EPYC).", "r²SCAN relaxation, 2 runs (40 atoms): 30 s (5×5×5 k-mesh, 2 steps) and 32 s (54 k-points, 5 steps) on 16 vCPUs (AMD EPYC).", "r²SCAN single point with band energies, 2 runs (40 atoms, 54 k-points, bands at 19 k-points): 26 to 30 s each on 16 vCPUs (AMD EPYC).", "r²SCAN single point with density of states (40 atoms, 3×3×3 k-mesh, 6×6×6 k-mesh for the density of states): 21 s on 16 vCPUs (AMD EPYC).", "r²SCAN+SOC single point with density of states (40 atoms, 3×3×3 k-mesh, 6×6×6 k-mesh for the density of states): 92 s on 16 vCPUs (AMD EPYC).", "Together these used 74 vCPU-minutes."]}}